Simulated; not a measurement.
{"material": "Pb(001) on B-ended HfB₂(0001) (aluminium diboride structure)", "family": "metal films on borides", "design": {"metal": "Pb(001)", "substrate": "HfB2(0001):B"}, "interface": "Pb(001) on B-ended HfB₂(0001) (aluminium diboride structure)", "metal_structure": "fcc", "model": "A clean film on a clean face, at 0 K. It is strained to a common cell with at least six of its atoms to a layer, and never to a smaller one or a multiple of that, even where the two lattices match, so it usually meets the face at many different sites. The work of adhesion is the work to part them, or twice the metal's surface energy if that is less. The contact angle follows from it by the Young–Dupré equation.", "method": "r²SCAN+rVV10 with PAW at 450 eV, in the DFT code. The learned potential PET-MAD searched for the face's reconstruction and the film's placing, and DFT relaxed the lowest that it found, with the ceramic's lower half held and the film's outer layers rigid. There is no dipole correction. Each material's crystal and surface energy, and an insulator's band edges, were calculated once beforehand, and aren't among this design's timed runs.", "check_against_measurements": {"summary": "The work of adhesion was compared with published wetting, mostly read at second hand (Samsonov 1973, Passerone 2006 and 2007, and others). Nearly all is of liquid drops, whose works were divided by 0.78, the median ratio of the liquids' measured tensions to the calculated surface energies. On 18 pairs, changes were 1.21 J/m² off, against 1.36 for predicting none. All 18 were calculated to wet fully, though 13 were measured at over 90°, perhaps on oxidised faces. Each value is then twice the metal's surface energy, whatever the substrate. With one disputed pair, Cu on TiB₂, the method is no better than predicting no change. The height is unchecked. Those pairs are all on TiB₂, ZrB₂ and HfB₂, so the other borides are unchecked, as are films of Sb, Bi and compounds.", "properties": {"work of adhesion": {"bar": "missed, with an error in a change of 1.21 J/m² where at most 0.45 was allowed, and 55% of signs right where 80% were needed", "least_change_taken_as_resolved": "1.3 J/m²"}}}, "work_of_adhesion_J_per_m2": 0.93, "work_to_part_J_per_m2": 2.05, "work_to_part_before_sides_relax_J_per_m2": 2.27, "work_to_part_by_PET_MAD_J_per_m2": 1.29, "given_back_as_sides_relax_J_per_m2": {"film": 0.17, "ceramic": 0.06}, "contact_angle_degrees": 0, "metal_surface_energy_J_per_m2": 0.47, "ceramic_surface_energy_mean_of_both_faces_J_per_m2": 4.41, "first_layer_above_highest_ceramic_atom_angstrom": 2.32, "first_layer_to_nearest_ceramic_atom": {"Pb–Hf": {"least_angstrom": 3.73, "mean_angstrom": 4.2, "film_atoms": 8, "film_atoms_near_the_least": 2, "near_means_within_angstrom": 0.35}, "Pb–B": {"least_angstrom": 2.47, "mean_angstrom": 2.52, "film_atoms": 8, "film_atoms_near_the_least": 8, "near_means_within_angstrom": 0.35}}, "in_the_top_angstrom_of_a_cell_of_the_bare_face": "2 B", "area_angstrom2": 102.0, "film_principal_strains": [0.0678, -0.0273], "angle_as_laid_between_film_shortest_in_plane_bond_and_face_shortest_repeat_degrees": 5.2, "k_mesh": [3, 2, 1], "structure_relaxed_by_PET_MAD": {"cell_angstrom": [[-1.566, 8.138, 0.0], [-12.529, 0.0, 0.0], [0.0, 0.0, 29.519]], "elements": ["Hf", "Hf", "Hf", "Hf", "Hf", "Hf", "Hf", "Hf", "Hf", "Hf", "Hf", "Hf", "B", "B", "B", "B", "B", "B", "B", "B", "B", "B", "B", "B", "B", "B", "B", "B", "B", "B", "B", "B", "B", "B", "B", "B", "Hf", "Hf", "Hf", "Hf", "Hf", "Hf", "Hf", "Hf", "Hf", "Hf", "Hf", "Hf", "B", "B", "B", "B", "B", "B", "B", "B", "B", "B", "B", "B", "B", "B", "B", "B", "B", "B", "B", "B", "B", "B", "B", "B", "Hf", "Hf", "Hf", "Hf", "Hf", "Hf", "Hf", "Hf", "Hf", "Hf", "Hf", "Hf", "B", "B", "B", "B", "B", "B", "B", "B", "B", "B", "B", "B", "B", "B", "B", "B", "B", "B", "B", "B", "B", "B", "B", "B", "Pb", "Pb", "Pb", "Pb", "Pb", "Pb", "Pb", "Pb", "Pb", "Pb", "Pb", "Pb", "Pb", "Pb", "Pb", "Pb", "Pb", "Pb", "Pb", "Pb", "Pb", "Pb", "Pb", "Pb", "Pb", "Pb", "Pb", "Pb", "Pb", "Pb", "Pb", "Pb"], "positions_angstrom": [[-9.397, 0.0, 5.5], [-10.963, 2.713, 5.5], [-12.529, 5.426, 5.5], [-6.264, 0.0, 5.5], [-7.831, 2.713, 5.5], [-9.397, 5.426, 5.5], [-3.132, 0.0, 5.5], [-4.698, 2.713, 5.5], [-6.264, 5.426, 5.5], [-12.529, 0.0, 5.5], [-1.566, 2.713, 5.5], [-3.132, 5.426, 5.5], [-9.396, 1.808, 7.176], [-10.962, 4.521, 7.176], [-12.529, 7.234, 7.176], [-6.264, 1.808, 7.176], [-7.83, 4.521, 7.176], [-9.396, 7.234, 7.176], [-3.132, 1.808, 7.176], [-4.698, 4.521, 7.176], [-6.264, 7.234, 7.176], [-12.529, 1.808, 7.176], [-1.566, 4.521, 7.176], [-3.132, 7.234, 7.176], [-7.831, 0.905, 7.176], [-9.398, 3.617, 7.176], [-10.964, 6.33, 7.176], [-4.699, 0.905, 7.176], [-6.265, 3.617, 7.176], [-7.831, 6.33, 7.176], [-1.567, 0.905, 7.176], [-3.133, 3.617, 7.176], [-4.699, 6.33, 7.176], [-10.964, 0.905, 7.176], [-12.53, 3.617, 7.176], [-1.567, 6.33, 7.176], [-9.397, 0.0, 8.914], [-10.963, 2.713, 8.914], [-12.529, 5.425, 8.914], [-6.265, 0.0, 8.914], [-7.831, 2.713, 8.914], [-9.397, 5.425, 8.914], [-3.132, 0.0, 8.914], [-4.698, 2.713, 8.914], [-6.265, 5.425, 8.914], [0.0, 0.0, 8.914], [-1.566, 2.713, 8.914], [-3.132, 5.425, 8.914], [-9.399, 1.807, 10.655], [-10.964, 4.521, 10.659], [-12.528, 7.234, 10.66], [-6.261, 1.808, 10.652], [-7.83, 4.521, 10.652], [-9.399, 7.233, 10.653], [-3.13, 1.807, 10.66], [-4.694, 4.519, 10.658], [-6.26, 7.232, 10.655], [-12.528, 1.808, 10.66], [-1.565, 4.52, 10.661], [-3.131, 7.232, 10.66], [-7.832, 0.904, 10.652], [-9.399, 3.618, 10.655], [-10.964, 6.33, 10.658], [-4.693, 0.904, 10.655], [-6.26, 3.617, 10.654], [-7.829, 6.329, 10.652], [-1.565, 0.903, 10.66], [-3.13, 3.616, 10.66], [-4.694, 6.329, 10.659], [-10.962, 0.905, 10.659], [-12.528, 3.618, 10.66], [-1.565, 6.329, 10.662], [-9.394, 0.003, 12.422], [-10.961, 2.713, 12.426], [-12.526, 5.425, 12.426], [-6.262, 0.002, 12.386], [-7.83, 2.716, 12.386], [-9.396, 5.433, 12.406], [-3.131, 0.001, 12.426], [-4.697, 2.711, 12.419], [-6.262, 5.422, 12.402], [0.004, 0.001, 12.417], [-1.566, 2.714, 12.42], [-3.13, 5.427, 12.429], [-9.394, 1.812, 14.09], [-10.959, 4.526, 14.099], [-12.528, 7.237, 14.101], [-6.265, 1.811, 14.087], [-7.829, 4.532, 14.07], [-9.39, 7.237, 14.095], [-3.124, 1.804, 14.08], [-4.686, 4.508, 14.076], [-6.256, 7.22, 14.08], [-12.531, 1.808, 14.106], [-1.572, 4.523, 14.093], [-3.131, 7.24, 14.066], [-7.826, 0.908, 14.087], [-9.402, 3.634, 14.075], [-10.967, 6.34, 14.08], [-4.696, 0.902, 14.094], [-6.266, 3.615, 14.093], [-7.825, 6.321, 14.07], [-1.556, 0.903, 14.105], [-3.128, 3.611, 14.103], [-4.695, 6.325, 14.101], [-10.963, 0.906, 14.077], [-12.521, 3.61, 14.067], [-1.554, 6.329, 14.096], [-10.426, 5.863, 16.468], [-8.056, 2.88, 16.149], [-7.689, 8.003, 16.139], [-15.226, 7.101, 16.474], [-13.119, 3.901, 16.46], [-12.513, 8.959, 16.517], [-17.925, 5.094, 16.412], [-17.398, 10.156, 16.52], [-10.054, 8.508, 19.032], [-7.912, 5.476, 19.01], [-5.747, 2.434, 19.05], [-14.97, 9.576, 19.025], [-12.76, 6.422, 19.004], [-10.569, 3.343, 18.995], [-17.751, 7.592, 19.02], [-15.608, 4.566, 19.004], [-10.353, 6.014, 21.542], [-8.199, 2.962, 21.542], [-7.612, 8.048, 21.542], [-15.247, 7.031, 21.542], [-13.093, 3.979, 21.542], [-12.506, 9.066, 21.542], [-17.988, 4.997, 21.542], [-17.4, 10.083, 21.542], [-10.059, 8.557, 24.018], [-7.905, 5.505, 24.018], [-5.752, 2.453, 24.018], [-14.953, 9.574, 24.018], [-12.8, 6.522, 24.018], [-10.646, 3.471, 24.018], [-17.694, 7.54, 24.018], [-15.54, 4.488, 24.018]]}, "structure_relaxed_by_DFT": {"cell_angstrom": [[-1.566, 8.138, 0.0], [-12.529, 0.0, 0.0], [0.0, 0.0, 29.519]], "elements": ["Hf", "Hf", "Hf", "Hf", "Hf", "Hf", "Hf", "Hf", "Hf", "Hf", "Hf", "Hf", "B", "B", "B", "B", "B", "B", "B", "B", "B", "B", "B", "B", "B", "B", "B", "B", "B", "B", "B", "B", "B", "B", "B", "B", "Hf", "Hf", "Hf", "Hf", "Hf", "Hf", "Hf", "Hf", "Hf", "Hf", "Hf", "Hf", "B", "B", "B", "B", "B", "B", "B", "B", "B", "B", "B", "B", "B", "B", "B", "B", "B", "B", "B", "B", "B", "B", "B", "B", "Hf", "Hf", "Hf", "Hf", "Hf", "Hf", "Hf", "Hf", "Hf", "Hf", "Hf", "Hf", "B", "B", "B", "B", "B", "B", "B", "B", "B", "B", "B", "B", "B", "B", "B", "B", "B", "B", "B", "B", "B", "B", "B", "B", "Pb", "Pb", "Pb", "Pb", "Pb", "Pb", "Pb", "Pb", "Pb", "Pb", "Pb", "Pb", "Pb", "Pb", "Pb", "Pb", "Pb", "Pb", "Pb", "Pb", "Pb", "Pb", "Pb", "Pb", "Pb", "Pb", "Pb", "Pb", "Pb", "Pb", "Pb", "Pb"], "positions_angstrom": [[-9.397, 0.0, 5.5], [-10.963, 2.713, 5.5], [-12.529, 5.426, 5.5], [-6.264, 0.0, 5.5], [-7.831, 2.713, 5.5], [-9.397, 5.426, 5.5], [-3.132, 0.0, 5.5], [-4.698, 2.713, 5.5], [-6.264, 5.426, 5.5], [-12.529, 0.0, 5.5], [-1.566, 2.713, 5.5], [-3.132, 5.426, 5.5], [-9.396, 1.808, 7.176], [-10.962, 4.521, 7.176], [-12.529, 7.234, 7.176], [-6.264, 1.808, 7.176], [-7.83, 4.521, 7.176], [-9.396, 7.234, 7.176], [-3.132, 1.808, 7.176], [-4.698, 4.521, 7.176], [-6.264, 7.234, 7.176], [-12.529, 1.808, 7.176], [-1.566, 4.521, 7.176], [-3.132, 7.234, 7.176], [-7.831, 0.905, 7.176], [-9.398, 3.617, 7.176], [-10.964, 6.33, 7.176], [-4.699, 0.905, 7.176], [-6.265, 3.617, 7.176], [-7.831, 6.33, 7.176], [-1.567, 0.905, 7.176], [-3.133, 3.617, 7.176], [-4.699, 6.33, 7.176], [-10.964, 0.905, 7.176], [-12.53, 3.617, 7.176], [-1.567, 6.33, 7.176], [-9.397, 0.0, 8.914], [-10.963, 2.713, 8.914], [-12.529, 5.425, 8.914], [-6.265, 0.0, 8.914], [-7.831, 2.713, 8.914], [-9.397, 5.425, 8.914], [-3.132, 0.0, 8.914], [-4.698, 2.713, 8.914], [-6.265, 5.425, 8.914], [0.0, 0.0, 8.914], [-1.566, 2.713, 8.914], [-3.132, 5.425, 8.914], [-9.399, 1.808, 10.649], [-10.966, 4.522, 10.653], [-12.53, 7.235, 10.655], [-6.263, 1.809, 10.648], [-7.831, 4.522, 10.646], [-9.399, 7.234, 10.647], [-3.132, 1.808, 10.657], [-4.696, 4.52, 10.654], [-6.262, 7.233, 10.652], [-12.53, 1.81, 10.656], [-1.566, 4.521, 10.658], [-3.132, 7.233, 10.657], [-7.834, 0.904, 10.649], [-9.4, 3.618, 10.652], [-10.966, 6.33, 10.654], [-4.697, 0.905, 10.648], [-6.264, 3.618, 10.648], [-7.832, 6.33, 10.646], [-1.566, 0.903, 10.657], [-3.132, 3.616, 10.655], [-4.697, 6.329, 10.652], [-10.964, 0.904, 10.657], [-12.53, 3.617, 10.657], [-1.567, 6.329, 10.658], [-9.401, 0.002, 12.408], [-10.964, 2.708, 12.412], [-12.528, 5.42, 12.416], [-6.265, 0.0, 12.375], [-7.833, 2.715, 12.376], [-9.402, 5.432, 12.393], [-3.132, 0.005, 12.413], [-4.696, 2.71, 12.406], [-6.262, 5.42, 12.391], [0.002, -0.001, 12.409], [-1.569, 2.716, 12.411], [-3.135, 5.432, 12.416], [-9.394, 1.81, 14.068], [-10.959, 4.523, 14.08], [-12.534, 7.232, 14.089], [-6.266, 1.811, 14.072], [-7.834, 4.532, 14.052], [-9.393, 7.234, 14.072], [-3.13, 1.808, 14.088], [-4.694, 4.513, 14.074], [-6.258, 7.219, 14.063], [-12.538, 1.806, 14.092], [-1.577, 4.525, 14.086], [-3.135, 7.239, 14.066], [-7.833, 0.907, 14.072], [-9.407, 3.634, 14.058], [-10.968, 6.335, 14.081], [-4.702, 0.904, 14.071], [-6.27, 3.618, 14.075], [-7.83, 6.322, 14.053], [-1.557, 0.907, 14.092], [-3.131, 3.618, 14.086], [-4.705, 6.328, 14.078], [-10.966, 0.904, 14.088], [-12.524, 3.611, 14.068], [-1.557, 6.329, 14.09], [-10.505, 5.904, 16.508], [-8.046, 2.909, 16.113], [-7.683, 7.983, 16.1], [-15.193, 7.146, 16.49], [-13.132, 3.885, 16.477], [-12.508, 8.961, 16.565], [-17.813, 5.069, 16.455], [-17.363, 10.144, 16.564], [-10.047, 8.496, 18.971], [-7.906, 5.479, 18.927], [-5.742, 2.468, 18.98], [-14.957, 9.59, 19.042], [-12.769, 6.422, 18.979], [-10.587, 3.362, 18.913], [-17.727, 7.609, 18.929], [-15.574, 4.578, 18.949], [-10.353, 6.003, 21.392], [-8.199, 2.952, 21.392], [-7.612, 8.038, 21.392], [-15.247, 7.021, 21.392], [-13.094, 3.969, 21.392], [-12.506, 9.055, 21.392], [-17.988, 4.986, 21.392], [-17.4, 10.072, 21.392], [-10.059, 8.547, 23.869], [-7.906, 5.495, 23.869], [-5.752, 2.443, 23.869], [-14.953, 9.564, 23.869], [-12.8, 6.512, 23.869], [-10.646, 3.46, 23.869], [-17.694, 7.529, 23.869], [-15.541, 4.478, 23.869]]}, "work_of_adhesion_is_capped": "The calculated work to part is larger than the metal's own work of cohesion, so the work of adhesion is the latter. The work to part is the interface's, and a margin of under about 0.1 J/m² doesn't settle which would break first.", "run_times": ["search of a film's placings with PET-MAD (140 atoms): 98 s on 16 vCPUs (AMD EPYC).", "r²SCAN+rVV10 relaxation of a slab, 5 runs (32 to 140 atoms): 48 to 401 s each on 16 vCPUs (AMD EPYC, Intel Xeon)."]}